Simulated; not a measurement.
{"material": "amorphous Co₅₅B₂₂Fe₁₈Sc₅", "nominal_atomic_percent": {"B": 22.0, "Co": 55.0, "Fe": 18.0, "Sc": 5.0}, "how_its_cells_were_made": "The learned potential PET-OMat-S 1.0 cooled 4 melts of about 100 atoms (starting temperature 2600 to 2800 K) at 71 to 77 K/ps, with its pressure corrected to DFT's, to 45% of their starting temperature, and then to 300 K in a few ps. VASP, in r²SCAN at one k-point, with collinear spin from a ferromagnetic start, then relaxed each glass's atoms and volume at 0 K. So fast a quench leaves more disorder than a real glass has, and the composition may really crystallise or unmix.", "cell": "Number 4 of 4. One cell's values scatter about the glass's.", "atoms_in_the_cell": {"B": 22, "Co": 55, "Fe": 18, "Sc": 5}, "structure": {"method": "A learned potential's quench, relaxed in r²SCAN by VASP.", "cubic_cell_side_angstrom": 10.083, "positions_angstrom": {"B": [[0.69, 5.24, 0.46], [8.81, 4.34, 8.14], [7.74, 7.18, 9.88], [7.49, 0.09, 0.75], [2.84, 6.23, 8.29], [3.69, 2.71, 3.75], [1.42, 9.91, 4.49], [6.66, 1.39, 6.94], [0.51, 6.72, 6.9], [0.25, 0.47, 8.54], [0.74, 1.36, 9.94], [8.07, 8.58, 7.17], [5.49, 8.76, 8.64], [9.39, 7.24, 2.33], [5.72, 3.49, 1.65], [3.08, 1.58, 6.57], [4.13, 7.17, 1.0], [4.16, 1.57, 9.47], [8.91, 9.17, 5.75], [5.75, 4.08, 7.81], [7.0, 6.35, 1.26], [1.86, 4.71, 1.92]], "Co": [[2.57, 8.47, 1.27], [8.57, 0.43, 2.62], [9.81, 2.04, 1.55], [1.14, 7.14, 9.43], [7.46, 4.44, 1.95], [3.69, 3.6, 1.75], [2.55, 1.17, 0.79], [7.36, 5.05, 6.89], [5.54, 3.35, 9.73], [5.16, 8.88, 4.82], [7.67, 8.31, 1.64], [5.84, 7.56, 0.11], [8.04, 2.62, 3.56], [9.01, 6.17, 0.84], [7.18, 0.86, 4.97], [4.81, 1.14, 5.36], [6.33, 6.84, 5.35], [7.61, 8.98, 9.13], [8.7, 1.23, 9.64], [4.97, 1.61, 1.2], [3.3, 6.19, 2.58], [6.27, 9.49, 6.9], [4.87, 5.78, 8.75], [4.86, 5.31, 6.41], [2.3, 1.62, 8.47], [8.12, 4.68, 4.66], [7.38, 2.84, 8.25], [4.9, 2.13, 7.62], [3.63, 7.8, 9.23], [7.42, 8.69, 4.24], [5.23, 5.39, 1.05], [1.97, 9.54, 9.24], [0.77, 8.37, 5.56], [8.66, 7.09, 5.9], [7.14, 5.19, 9.44], [3.07, 9.47, 5.62], [10.0, 8.63, 7.81], [3.71, 6.92, 4.8], [4.56, 9.61, 0.36], [9.82, 4.87, 6.49], [0.14, 3.16, 4.34], [3.84, 3.37, 5.67], [1.77, 2.66, 2.63], [1.45, 3.33, 0.28], [9.66, 0.77, 4.81], [1.08, 6.7, 1.85], [7.31, 2.16, 1.19], [5.65, 2.35, 3.38], [1.05, 0.39, 2.63], [4.5, 7.65, 6.94], [9.08, 3.85, 0.0], [2.22, 1.65, 4.71], [0.97, 4.97, 8.49], [1.11, 0.55, 6.69], [6.24, 0.85, 9.17]], "Fe": [[2.46, 4.41, 4.04], [8.72, 2.74, 6.17], [3.94, 9.99, 7.84], [2.13, 8.14, 3.54], [7.79, 6.49, 3.3], [9.03, 6.49, 8.37], [9.86, 4.32, 2.31], [8.56, 0.56, 7.3], [2.84, 5.64, 0.27], [2.39, 5.68, 6.37], [6.27, 3.16, 5.77], [1.45, 3.18, 6.35], [6.29, 0.11, 2.65], [2.21, 8.05, 7.33], [5.38, 7.71, 2.71], [6.68, 7.12, 7.8], [0.05, 2.64, 8.25], [9.66, 8.67, 3.59]], "Sc": [[3.28, 3.81, 8.42], [3.65, 0.23, 3.01], [9.92, 9.06, 0.6], [0.44, 6.06, 4.33], [5.37, 4.91, 3.72]]}}, "density": {"method": "The volume that VASP's r²SCAN gave after the learned potential's quench.", "known_error": "Against 31 measured amorphous metals it was 3% high on average, and its root-mean-square error in a change was 9%.", "g_per_cm3": 7.63}}